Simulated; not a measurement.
{"formula": "La3CoSn2", "space_group": "Pnma", "property": "Bader charges", "method": {"name": "r²SCAN, with Bader's analysis of the density", "program": "our DFT code", "known_error": "In our tests on over 100 crystals, our DFT code's and VASP's mean charges of an element differed by 0.01 e in the median, and by about 0.3 e at most, in perchlorates, where our DFT code's match a calculation with all the electrons."}, "notes": ["Sites are numbered by element in the order of the structure's list, and are given only where an element's atoms differ by 0.05 e or more.", "A Bader charge is not an oxidation state: in a salt it's usually smaller, and in an alloy it also counts how the atoms share the space.", "Our own script averages the atoms' charges, and gives any maximum of the density on a bond between two like atoms of a non-metal or metalloid to those atoms.", "Electrons between the atoms, as in an electride, count as an atom's unless the density has a maximum there.", "The values leave out spin–orbit coupling.", "The remaining notes are on the crystal's structure and ground state.", "r²SCAN puts the magnetic metals Cr, Fe and Co too low in energy beside many of their compounds, so one that has been made can seem unstable, most of all where that element is among its competing phases.", "r²SCAN can give a metal moments that are too large, or that the real one lacks, and can choose the wrong order."], "values": {"mean_charges_e": {"La": 1.29, "Co": -0.75, "Sn": -1.56}, "charges_of_unlike_sites_e": {"La1": 1.35, "La2": 1.24, "La3": 1.28, "Sn1": -1.66, "Sn2": -1.47}, "mean_basin_volumes_Å3": {"La": 26.7, "Co": 21.6, "Sn": 39.2}}, "structure": {"cell": {"a": 12.829, "b": 4.598, "c": 12.229}, "sites": [["La", "4c", 0.0542, 0.25, 0.1322], ["La", "4c", 0.2298, 0.25, 0.7965], ["La", "4c", 0.3775, 0.25, 0.0567], ["Co", "4c", 0.1304, 0.25, 0.3733], ["Sn", "4c", 0.3066, 0.25, 0.4952], ["Sn", "4c", 0.4841, 0.25, 0.8165]], "relaxed_in": "r²SCAN", "starting_structure": "a guess, made by putting other elements into a known structure and scaling its cell"}, "ground_state": {"method": "r²SCAN", "program": "our DFT code", "energy_above_hull_meV_per_atom": 81, "magnetic_order": "ferrimagnetic"}, "run_times": {"this_property": ["Our DFT code, r²SCAN single point with Bader charges (24 atoms, 144 k-points, spin-polarised): 5.0 min on 16 vCPUs (Intel Xeon)."]}}